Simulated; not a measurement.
{"reaction": "P(OiPr)3 + H2O → P(OH)(OiPr)2 + iPrOH", "what": "Exchange of OiPr in triisopropoxyphosphine with H2O, in the gas", "ligands": {"OiPr": "isopropoxo", "OH": "hydroxo"}, "about": "Each species is calculated as one uncharged molecule in vacuum, in its lowest form found, whatever its form in a real solid, liquid or vapour. Molecules are chosen to fill series, and some have never been made.", "series": ["Exchange of OiPr in M(OiPr)3 with H2O, in the gas", "Exchange of X in PX3 with H2O, in the gas"], "method": {"program": "The DFT code, in Gaussian basis sets, with all electrons and scalar relativity (X2C).", "structures": "Shapes, conformers and spins were searched with the learned potential OrbMol-v2. The lowest few of each spin were then relaxed in PBE0-D3(BJ), which also gave the harmonic vibrations. That used x2c-TZVPPall on C and H, and the energies' basis on other atoms.", "energies": "Single points on those structures, each with a search for lower electronic states, in x2c-TZVPPall (quadruple zeta from K on) with added diffuse functions, and with no counterpoise correction. Open shells are unrestricted, and so is a singlet where that lowers it. Each species has the spin that is lowest in ωB97M-V, which is the main method. ωB97M(2) is a double hybrid.", "CCSD(T)": "On restricted Hartree–Fock orbitals, in x2c-TZVPPall, plus MP2's change on going to x2c-QZVPPall with added diffuse functions. Hf to Hg instead have cc-pwCVTZ-PP and cc-pwCVQZ-PP, with core potentials. The valence is correlated, with any shells just under it, and the rest is frozen. It isn't extrapolated to a complete basis.", "thermal_terms": "An ideal gas at 1 bar, of rigid rotors with PBE0-D3(BJ)'s unscaled harmonic vibrations. The entropy of modes under about 100 cm⁻¹ is damped by Grimme's formula. Only one conformer counts, so entropies and free energies of floppy molecules are rough. All the methods share these terms, and the spin–orbit shift.", "charges_and_bond_orders": "Intrinsic charges and spin populations come from the DFT code's own form of intrinsic atomic orbitals, and bond orders are Wiberg–Mayer indices in similar orbitals.", "spin_orbit_coupling": "Only degenerate radicals' first-order lowering is counted, from their PBE0 orbitals, or for a free atom from the DFT code's built-in PBE atom."}, "check_against_measurements": "This reaction counts as unchecked, as the check had too few cases like it. On 30 measured exchange enthalpies (nearly all the mean, per ligand, of replacing all of a centre's halides, methyls or hydrides with HF or water), ωB97M-V is off by a mean of 5 kJ/mol (11%), and passes the marks that were set beforehand.", "check_of_the_search": "Of 139 random reactions that were searched again, with 2.5 times the effort and other random starts, 0 of 263 species and 2 of 32 saddles came out over 4 kJ/mol lower. The largest fall in a barrier was 41 kJ/mol (13%). The reaction enthalpies moved by a mean of 0.1 kJ/mol (0.04%). That leaves out 1 whose repeat hadn't ended.", "products_less_reactants": {"enthalpy_at_298_K_kJ_per_mol": {"ωB97M-V": 11.8, "PBE0-D3(BJ)": 9.6, "r²SCAN-D4": 9.8, "ωB97M(2)": 12.8, "CCSD(T)": 15.0}, "agreement": "The 5 values agree on its sign. They span 5 kJ/mol, or 46% of ωB97M-V's.", "its_parts_kJ_per_mol": {"ωB97M-V electronic energy": 11.1, "spin–orbit shift": 0.0, "PBE0-D3(BJ) zero-point energy": 4.4, "heating to 298 K": -3.7}, "PBE0-D3(BJ)_entropy_at_298_K_J_per_mol_K": 42, "ωB97M-V_Gibbs_energy_at_1_bar_kJ_per_mol": {"298 K": -1, "500 K": -11, "700 K": -22}, "D3(BJ)_dispersion's_part_of_PBE0's_value_kJ_per_mol": 11.3}, "barrier": {"path": "One step, in the reactant's spin, in which one molecule of the co-reactant binds to the centre, and passes a hydrogen to the leaving ligand's donor atom. No other mechanism was searched, and one may be faster. Any complex of the two reactants isn't calculated here. Where a Lewis acid meets a base such as NH3 or H2O, the barrier from their complex can be higher by 100 kJ/mol or more.", "search": "It's the lowest found in 48 tries with the learned potential OrbMol-v2, refined in PBE0-D3(BJ). Only the potential's own saddle, which lies close by, was followed downhill to both sides.", "check_against_measurements": "This kind of step is unchecked, as the check had no such case. A check on 9 measured activation energies (of β-hydride elimination from alkyls of B, Al and Ga, and of the decay of SiH4, Si2H6 and GeH4) missed its marks, as only 5 gave a saddle in PBE0. With ωB97M-V added for such saddles, 9 of the same cases give one, and ωB97M-V is off by a mean of 10 kJ/mol (6.3%), and most on Si2H6, whose saddle lies under its products. Its changes between like molecules are 83% off, and too few are clear for a verdict.", "from_the_separate_reactants_to_the_saddle_without_tunnelling": {"enthalpy_at_298_K_kJ_per_mol": {"ωB97M-V": 160.4, "PBE0-D3(BJ)": 155.8, "r²SCAN-D4": 147.6, "ωB97M(2)": 165.4, "CCSD(T)": 169.4}, "agreement": "The 5 values agree on its sign. They span 22 kJ/mol, or 14% of ωB97M-V's.", "its_parts_kJ_per_mol": {"ωB97M-V electronic energy": 161.4, "spin–orbit shift": 0.0, "PBE0-D3(BJ) zero-point energy": 5.0, "heating to 298 K": -6.0}, "PBE0-D3(BJ)_entropy_at_298_K_J_per_mol_K": -166, "ωB97M-V_Gibbs_energy_at_1_bar_kJ_per_mol": {"298 K": 210, "500 K": 244, "700 K": 277}, "D3(BJ)_dispersion's_part_of_PBE0's_value_kJ_per_mol": -12.6}, "saddle_in_PBE0-D3(BJ)": {"imaginary_wavenumber_cm⁻¹": 306, "breaking": [{"bond": "O–H", "length_Å": 1.47, "order": 0.22}, {"bond": "P–O", "length_Å": 1.932, "order": 0.46}], "forming": [{"bond": "O–H", "length_Å": 1.033, "order": 0.6}, {"bond": "P–O", "length_Å": 1.946, "order": 0.49}], "moving_hydrogen's_intrinsic_charge_e": 0.39, "centre's_intrinsic_charge_e": 1.2, "atoms_Å": "P 0.000 0.000 0.000; C -3.292 -0.454 -1.668; C -2.468 -1.436 -0.868; C -3.292 -2.542 -0.251; O -1.771 -0.747 0.196; H -4.085 -0.022 -1.052; H -2.669 0.352 -2.052; H -3.763 -0.967 -2.509; H -1.679 -1.864 -1.486; H -2.663 -3.223 0.321; H -3.795 -3.112 -1.035; H -4.055 -2.130 0.413; C 0.354 -3.431 0.892; C 1.236 -2.327 0.344; C 2.457 -2.867 -0.371; O 0.507 -1.523 -0.566; H 0.914 -4.069 1.579; H -0.024 -4.053 0.077; H -0.496 -3.012 1.431; H 1.566 -1.693 1.181; H 2.156 -3.475 -1.227; H 3.057 -3.487 0.299; H 3.082 -2.050 -0.736; C 0.101 -0.627 -3.559; C 0.758 0.310 -2.571; C 1.130 1.639 -3.192; O -0.143 0.599 -1.495; H -0.102 -1.590 -3.092; H -0.836 -0.200 -3.922; H 0.756 -0.791 -4.416; H 1.652 -0.171 -2.167; H 1.834 1.491 -4.012; H 0.241 2.138 -3.583; H 1.589 2.294 -2.451; O -1.227 1.433 0.478; H -2.060 0.224 0.399; H -0.965 1.712 1.357"}}, "rates": {"method": "Transition-state theory for this one path, with no tunnelling or recrossing, for a free precursor molecule in 100 Pa of the co-reactant. It's capped where the step or its reverse would outrun the collisions of hard spheres 5 Å across. Where the two bind by over about 90 kJ/mol, most of the precursor can be held as their complex, and reacts more slowly than this. It's the forward rate alone, in the high-pressure limit, so a small molecule at a reactor's pressure can be far slower, and a surface far faster. The rates aren't checked against measurements, and an error of 10 kJ/mol changes one 8-fold at 300 °C. The methods share their entropies, whose error can be tenfold too, and isn't in the spread.", "200 °C": {"log10_of_the_rate_per_s": {"ωB97M-V": -16.4, "PBE0-D3(BJ)": -15.9, "r²SCAN-D4": -15.0, "ωB97M(2)": -16.9, "CCSD(T)": -17.4}, "spread_across_methods_in_powers_of_ten": 2.4, "in_ωB97M-V": {"set_by": "the saddle", "ΔH_kJ_per_mol": 160, "log10_of_the_prefactor_of_exp(−ΔH/RT)_per_s": 1.3}}, "300 °C": {"log10_of_the_rate_per_s": {"ωB97M-V": -13.2, "PBE0-D3(BJ)": -12.8, "r²SCAN-D4": -12.1, "ωB97M(2)": -13.7, "CCSD(T)": -14.0}, "spread_across_methods_in_powers_of_ten": 2.0, "in_ωB97M-V": {"set_by": "the saddle", "ΔH_kJ_per_mol": 161, "log10_of_the_prefactor_of_exp(−ΔH/RT)_per_s": 1.4}}, "400 °C": {"log10_of_the_rate_per_s": {"ωB97M-V": -11.0, "PBE0-D3(BJ)": -10.6, "r²SCAN-D4": -10.0, "ωB97M(2)": -11.4, "CCSD(T)": -11.7}, "spread_across_methods_in_powers_of_ten": 1.7, "in_ωB97M-V": {"set_by": "the saddle", "ΔH_kJ_per_mol": 161, "log10_of_the_prefactor_of_exp(−ΔH/RT)_per_s": 1.5}}}, "species": [{"species": "P(OiPr)3", "name": "triisopropoxyphosphine", "formula": "C9H21O3P", "spin": "singlet", "starts_relaxed": {"by the learned potential": 48, "by DFT, until clearly higher": 2}, "in_PBE0-D3(BJ)": {"bonds_to_the_centre": [{"ligand": "OiPr", "count": 1, "distances_Å": {"P–O": 1.606}, "bond_order": 0.88, "relaxed_force_constant_N_per_m": 458, "ligand's_intrinsic_charge_e": -0.39}, {"ligand": "OiPr", "count": 1, "distances_Å": {"P–O": 1.643}, "bond_order": 0.79, "relaxed_force_constant_N_per_m": 383, "ligand's_intrinsic_charge_e": -0.43}, {"ligand": "OiPr", "count": 1, "distances_Å": {"P–O": 1.63}, "bond_order": 0.8, "relaxed_force_constant_N_per_m": 420, "ligand's_intrinsic_charge_e": -0.41}], "angles_degrees": {"O–P–O": [97, 98, 104]}, "centre's_charge_e": {"intrinsic": 1.23, "Bader": 2.3}, "dipole_moment_D": 1.73, "highest_filled_level_eV": -6.75, "orbital_gap_eV": 6.57, "zero_point_energy_kJ_per_mol": 782.0, "entropy_at_298_K_J_per_mol_K": 549, "strongest_harmonic_infrared_bands_[cm⁻¹,km/mol]": [[760, 114], [1002, 704], [1410, 96], [3052, 104], [3134, 183]], "atoms_Å": "P 0.000 0.000 0.000; C -3.381 0.044 -1.178; C -2.445 -0.968 -0.559; C -3.169 -2.022 0.245; O -1.546 -0.278 0.335; H -3.958 0.549 -0.400; H -2.819 0.791 -1.737; H -4.078 -0.451 -1.857; H -1.851 -1.447 -1.342; H -2.465 -2.741 0.666; H -3.876 -2.561 -0.388; H -3.722 -1.559 1.064; C 0.523 -3.145 1.345; C 1.385 -2.174 0.567; C 2.510 -2.856 -0.177; O 0.588 -1.481 -0.399; H 1.126 -3.693 2.072; H 0.062 -3.866 0.666; H -0.267 -2.619 1.881; H 1.805 -1.434 1.261; H 2.107 -3.574 -0.894; H 3.161 -3.390 0.518; H 3.111 -2.126 -0.722; C 1.236 -0.084 -3.340; C 0.998 0.923 -2.236; C 0.818 2.333 -2.750; O -0.188 0.559 -1.520; H 1.340 -1.085 -2.923; H 0.394 -0.082 -4.034; H 2.143 0.165 -3.896; H 1.850 0.902 -1.542; H 1.701 2.655 -3.307; H -0.046 2.381 -3.416; H 0.655 3.027 -1.925"}}, {"species": "H2O", "name": "water", "formula": "H2O", "smiles": "O", "spin": "singlet"}, {"species": "P(OH)(OiPr)2", "name": "hydroxydiisopropoxyphosphine", "formula": "C6H15O3P", "spin": "singlet", "starts_relaxed": {"by the learned potential": 40, "by DFT, until clearly higher": 3}, "in_PBE0-D3(BJ)": {"bonds_to_the_centre": [{"ligand": "OH", "count": 1, "distances_Å": {"P–O": 1.619}, "bond_order": 0.86, "relaxed_force_constant_N_per_m": 448, "ligand's_intrinsic_charge_e": -0.42}, {"ligand": "OiPr", "count": 1, "distances_Å": {"P–O": 1.625}, "bond_order": 0.82, "relaxed_force_constant_N_per_m": 436, "ligand's_intrinsic_charge_e": -0.41}, {"ligand": "OiPr", "count": 1, "distances_Å": {"P–O": 1.637}, "bond_order": 0.8, "relaxed_force_constant_N_per_m": 398, "ligand's_intrinsic_charge_e": -0.42}], "angles_degrees": {"O–P–O": [97, 103]}, "centre's_charge_e": {"intrinsic": 1.25, "Bader": 2.31}, "dipole_moment_D": 1.99, "highest_filled_level_eV": -6.96, "orbital_gap_eV": 6.79, "zero_point_energy_kJ_per_mol": 559.1, "entropy_at_298_K_J_per_mol_K": 476, "strongest_harmonic_infrared_bands_[cm⁻¹,km/mol]": [[761, 100], [852, 238], [885, 89], [1001, 346], [1023, 121]], "atoms_Å": "P 0.000 0.000 0.000; O -1.558 -0.380 0.222; H -2.113 -0.127 -0.525; C 1.694 -1.606 -2.881; C 1.353 -0.287 -2.227; C 1.262 0.858 -3.211; O 0.089 -0.437 -1.563; H 1.757 -2.401 -2.138; H 0.924 -1.873 -3.607; H 2.651 -1.539 -3.402; H 2.118 -0.053 -1.473; H 0.994 1.781 -2.698; H 0.499 0.645 -3.963; H 2.217 0.999 -3.720; C 1.166 3.570 0.403; C 0.238 2.475 0.878; C -1.064 3.007 1.435; O -0.034 1.619 -0.239; H 0.690 4.146 -0.393; H 1.409 4.249 1.222; H 2.094 3.149 0.015; H 0.745 1.883 1.652; H -1.709 2.190 1.759; H -1.593 3.582 0.671; H -0.876 3.660 2.289"}}, {"species": "iPrOH", "name": "isopropanol", "formula": "C3H8O", "smiles": "CC(C)O", "spin": "singlet"}], "run_times": ["search over shapes, conformers and spins, with the learned potential OrbMol-v2, 4 runs (3 to 34 atoms): 13 to 154 s each on 4 vCPUs (AMD EPYC).", "PBE0-D3(BJ) relaxations and vibrations, in the DFT code (34 atoms): 275 s on 16 vCPUs (AMD EPYC).", "single points in four functionals, with PBE0's charges and bond orders, in the DFT code, 2 runs (34 to 37 atoms): 169 to 187 s each on 16 vCPUs (AMD EPYC).", "PBE0-D3(BJ) relaxations and vibrations, in the DFT code, 2 runs (3 to 12 atoms): 7 to 21 s each on 4 vCPUs (AMD EPYC).", "single points in four functionals, with PBE0's charges and bond orders, in the DFT code, 2 runs (3 to 12 atoms): 13 to 40 s each on 4 vCPUs (AMD EPYC).", "PBE0-D3(BJ) relaxations and vibrations, in the DFT code (25 atoms): 203 s on 8 vCPUs (AMD EPYC).", "single points in four functionals, with PBE0's charges and bond orders, in the DFT code (25 atoms): 167 s on 8 vCPUs (AMD EPYC).", "CCSD(T) in a triple-zeta basis, and MP2 in a quadruple-zeta one, in the DFT code, 3 runs (25 to 37 atoms): 26 to 69 s each on one H200.", "CCSD(T) in a triple-zeta basis, and MP2 in a quadruple-zeta one, in the DFT code (3 atoms): 3 s on 4 vCPUs (AMD EPYC).", "CCSD(T) in a triple-zeta basis, and MP2 in a quadruple-zeta one, in the DFT code (12 atoms): 17 s on 8 vCPUs (AMD EPYC).", "search for the saddle point, with the learned potential OrbMol-v2 (37 atoms): 2,368 s on 4 vCPUs (AMD EPYC).", "PBE0-D3(BJ) saddle search and vibrations, in the DFT code (37 atoms): 456 s on 16 vCPUs (AMD EPYC)."]}